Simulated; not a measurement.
{"formula": "PrCo4B", "space_group": "P6/mmm", "property": "orbital make-up of the electronic states", "method": {"name": "r²SCAN, with Löwdin's projections of the states", "program": "our DFT code", "known_error": "In our tests on 61 crystals, our DFT code and VASP agreed within 0.05 eV on a centre and 1 point on a share nine times in ten, but another choice of orbitals often changes a share by 10 to 60% of itself, and typically moves a centre by 0.1 eV, or by 0.3 for an early metal's d and 0.7 for a metal's p."}, "notes": ["Our DFT code projects the states on free atoms' orbitals, made orthogonal by Löwdin's method, and our own script averages over energy, so counts and shares are approximate.", "A shell's centre is the mean energy of the middle 80% of its filled states, over all its element's atoms, and its marks are the means around their 10% and 90% points. Its count includes its share of the bonds, so a formally empty shell has one too.", "Energies are from the Fermi level, and states are counted down to −12 eV, or −17 for Pr 5d and B 2p. A shell may have gaps between its marks, so its centre is a mean and needn't be a level. Weight in a distant band can pull a mark far out, and the centre too.", "Densities of states are of both spins, and are converged to about 5%, except beside narrow peaks and in dips. Those at the Fermi level are averaged over about 0.1 eV, so beside a steep edge they take in its tail.", "The rest of the states lies in shells that aren't named, such as most elements' outer s, or in no orbital, as between the atoms. Most metals' empty p shells aren't projected on, so their neighbours' counts and shares take in part of that weight.", "The d shell of Pr is wide enough to take in part of the neighbours' states, so its weight in the filled states and at the Fermi level can be too high.", "The remaining notes are on the crystal's structure and ground state.", "Pr is calculated as trivalent, with its 4f electrons held in the core, so their moment and levels are left out. Its PAW file is pslibrary's, regenerated with an added f projector that was set by agreement with VASP.", "r²SCAN puts the magnetic metals Cr, Fe and Co too low in energy beside many of their compounds, so one that has been made can seem unstable, most of all where that element is among its competing phases.", "r²SCAN can give a metal moments that are too large, or that the real one lacks, and can choose the wrong order."], "caution": "The crystal's structure or ground state is in some doubt; see the notes after the results.", "structure": {"cell": {"a": 5.135, "c": 6.781}, "sites": [["Pr", "1a", 0, 0, 0], ["Pr", "1b", 0, 0, 0.5], ["Co", "2c", "1/3", "2/3", 0], ["Co", "6i", 0.5, 0, 0.2875], ["B", "2d", "1/3", "2/3", 0.5]], "relaxed_in": "r²SCAN", "starting_structure": "a measured one from the Crystallography Open Database"}, "values": {"filled_shells": {"Pr 5d": {"electrons_per_atom": 2.5, "centre_eV": -2.86, "lower_mark_eV": -6.1, "upper_mark_eV": -0.7}, "Co 3d": {"electrons_per_atom": 7.8, "centre_eV": -2.35, "lower_mark_eV": -4.3, "upper_mark_eV": -0.7}, "B 2p": {"electrons_per_atom": 2.7, "centre_eV": -3.95, "lower_mark_eV": -6.1, "upper_mark_eV": -1.4}}, "states_at_the_fermi_level_per_eV_per_atom": 0.52, "mean_states_per_eV_per_atom_in_ranges_from_the_fermi_level": {"−1.5 to 0 eV": 1.07, "−0.3 to 0 eV": 0.67, "0 to 0.3 eV": 0.79, "0 to 1.5 eV": 0.81}, "shares_at_the_fermi_level_percent": {"Co 3d": 72, "Pr 5d": 11, "B 2p": 7, "the rest": 11}, "states_at_the_fermi_level_per_eV_per_atom_of_its_element": {"Pr 5d": 0.33, "Co 3d": 0.56, "B 2p": 0.2}}, "ground_state": {"method": "r²SCAN", "program": "our DFT code", "energy_above_hull_meV_per_atom": 94, "magnetic_order_without_4f_moments": "ferromagnetic", "kind_of_order_is_decided_in_this_method": false}, "notes_on_the_results": {"notes": ["Within 1.5 eV of the Fermi level the density of states, per eV and atom and averaged over about 0.1 eV, is highest (1.66) at −1.45 eV. Within 1.5 eV of the Fermi level it is lowest (0.52) at the Fermi level.", "The remaining notes are on the crystal's structure and ground state.", "The magnetic order is undecided, since no other order was obtained on this structure.", "A distortion to a lower symmetry strains the crystal by up to 1.4% and shifts atoms by up to 0.03 Å, which is averaged out in the structure that is given."]}, "run_times": {"this_property": ["Our DFT code, r²SCAN single point with density of states (12 atoms, 384 k-points, 2,250-point k-mesh for the density of states, spin-polarised): 1.9 min on 16 vCPUs (AMD EPYC)."]}}